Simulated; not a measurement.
{"material": "A free film of α-PbO₂-type (Pbcn) TiO2 with (100) faces, 5 layers of cations thick, at its crystal's own lattice, bare", "series": ["A free film of α-PbO₂-type (Pbcn) TiO2 with (100) faces, at its crystal's own lattice, bare. What changes is the thickness.", "A free film of a compound in the phase α-PbO₂-type (Pbcn) with (100) faces, 5 layers of cations thick, at its crystal's own lattice, bare. What changes is the compound."], "method": "Plane-wave PAW DFT in VASP 6.6.1, with static nuclei and a 600 eV cutoff, on a neutral periodic film of Ti10O20 with 14 Å of vacuum and a dipole correction. It was cut from the crystal's r²SCAN+rVV10 structure (indexed on a cell of 4.535, 5.497 and 4.885 Å at 90.0°, 90.0° and 90.0°), with a face of 4.885 × 5.497 Å at 90.0°. Energies are on a 2×2 k-mesh that is shifted off Γ. Levels are on a 4×2 one with Γ, which can miss a band's edge, and so are HSE06's energies, as differences from r²SCAN+rVV10's. One-shot HSE06 is HSE06's energy and levels on r²SCAN+rVV10's orbitals, without self-consistency. There is no vibrational energy, substrate or electrode. The learned potential PET-MAD, with an electrostatic term of ours, relaxed 178 arrangements of a face on 1 cut between the layers of cations, with the inside held, and then 10 whole films. With its steps, r²SCAN+rVV10 relaxed 1 structure. No larger cell was searched, and no other phase unless the film fell into it. Every atom was free, with no symmetry. The other functionals' values are single points on that structure and on its crystal's. By our own marks, a film keeps its phase if at most a twentieth of its middle layers' bonds break, as few are new, and as vectors they lie within 0.35 Å of the crystal's on average. A bond that moves by over 1.2 Å counts as broken.", "known_errors": ["r²SCAN+rVV10's bare surface energies, as means over Wulff shapes, against 17 measured on oxides, nearly all by calorimetry on powders: 28% off on average (our mark is 25%), and 7 are too large in size; the changes between them are 79% off (mark 50%), and 37 of 49 go the right way. This missed our marks. The measurements disagree too: monoclinic ZrO2 has 3.45 J/m² by its heat of solution (Radha et al., 2009), and 1.93 by that of adsorbing water (Drazin and Castro, 2015).", "r²SCAN+rVV10's shifts of the outer atoms, against 18 from diffraction on TiO2, Al2O3, MgO and ZnO: 64% off on average (our mark is 40%), and 12 are too large in size; 16 of 18 have the right sign. This missed our marks.", "The crystals' ionisation energies in HSE06, one-shot or self-consistent, against 9 from photoemission on oxides and GaN: 7% off on average (our mark is 10%), and 3 are too large in size; the changes between them are 71% off (mark 50%), and 24 of 27 go the right way. This missed our marks.", "A search with twice the effort, from another seed, found a lower form, by over 0.02 J/m², in 0 of 40 bare films that keep their phase. The largest gain was 0.00 J/m², or 0% of their mean surface energy.", "The records give the forms so found, but a film with no such start may have missed as much.", "In PBEsol, Quantum ESPRESSO's energies for each area differ from VASP's by 1.1% on average, in 82 of our bare films.", "On average over the 83 of our bare TiO2 films that had both, one-shot HSE06 differs from self-consistent HSE06 by 1.2% in the energy for each area, -0.04 eV (-0.4%) in the ionisation energy and +0.40 eV (+10.1%) in the gap.", "All these functionals put the anatase, brookite and α-PbO₂-type crystals under rutile, but calorimetry has the first two 27 and 7 meV per cation over it (Ranade et al., 2002), so comparisons of TiO2's phases are biased against rutile."], "thickness_at_the_crystal's_density_nm": 1.13, "r²SCAN+rVV10_phase": "Of the 24 bonds that its middle has as cut, it has broken 0, and it has made 0 new. As vectors they lie 0.08 Å from the crystal's. The coordination there is 5.7. So it keeps its phase.", "energies": {"about": "The film's energy over that of its crystal, for the area of its two faces, so it's their mean.", "surface_energy_J_per_m2": {"r²SCAN+rVV10": 1.722, "r²SCAN": 1.476, "PBEsol": 1.298, "LDA": 1.511, "one-shot HSE06": 1.281, "HSE06": 1.286, "spread_as_percent_of_the_main_value": 26}, "the_compound's_usual_phase": "rutile (P4₂/mnm)", "the_film's_energy_over_that_phase's_crystal_meV_per_cation": {"r²SCAN+rVV10": 550.6, "r²SCAN": 475.2, "PBEsol": 412.0, "LDA": 478.3, "one-shot HSE06": 420.7, "HSE06": 424.5}, "its_own_crystal's_part_of_that_meV_per_cation": {"r²SCAN+rVV10": -26.6, "r²SCAN": -19.5, "PBEsol": -23.0, "LDA": -28.2, "one-shot HSE06": -8.7, "HSE06": -6.7}}, "r²SCAN+rVV10_stress": {"about": "The film's stress beyond its crystal's, as the mean of its two faces. It's positive where a face would shrink, and x is along the cell's first axis.", "surface_stress_N_per_m": {"xx": -5.82, "yy": -1.26, "xy": 0.0}}, "levels_eV": {"the_top's_vacuum_over_the_bottom's": {"r²SCAN+rVV10": 0.0, "r²SCAN": 0.0, "PBEsol": 0.0, "LDA": 0.0, "HSE06": 0.0}, "about_the_edges": "Against the vacuum beside each face. The film's own edges are its last filled and first empty levels, wherever in the film they lie. The crystal's edges are those of the bulk, placed by the mean potential at the middle layers' cations, so they leave out surface states and confinement.", "the_film's_own_edges": {"r²SCAN+rVV10": {"top": {"ionisation_energy": 8.12, "electron_affinity": 5.21}, "bottom": {"ionisation_energy": 8.12, "electron_affinity": 5.21}, "gap": 2.91}, "one-shot HSE06": {"top": {"ionisation_energy": 8.83, "electron_affinity": 4.35}, "bottom": {"ionisation_energy": 8.83, "electron_affinity": 4.35}, "gap": 4.48}, "HSE06": {"top": {"ionisation_energy": 8.89, "electron_affinity": 4.8}, "bottom": {"ionisation_energy": 8.89, "electron_affinity": 4.81}, "gap": 4.09}}, "the_crystal's_edges": {"r²SCAN+rVV10": {"top": {"ionisation_energy": 8.19, "electron_affinity": 5.14}, "bottom": {"ionisation_energy": 8.2, "electron_affinity": 5.14}, "gap": 3.05}, "one-shot HSE06": {"top": {"ionisation_energy": 8.86, "electron_affinity": 4.27}, "bottom": {"ionisation_energy": 8.86, "electron_affinity": 4.27}, "gap": 4.59}, "HSE06": {"top": {"ionisation_energy": 8.95, "electron_affinity": 4.74}, "bottom": {"ionisation_energy": 8.95, "electron_affinity": 4.74}, "gap": 4.2}}}, "r²SCAN+rVV10_structure": {"about": "Coordinations are Hoppe's effective ones, with their weighted bond lengths. An anion's charge is Bader's, with its hydrogens'. A face's anions are those down to 1.2 Å under its outer layer of cations.", "space_group_within_0.05_A": "P2/c", "its_cut_leaves_two_like_faces": true, "the_crystal": {"coordination": 5.6, "bond_A": 1.941, "bader_charge_e": 2.35, "anions": ["8 O on 3 cations at 1.97 Å, -1.18 e"]}, "layers_of_cations_from_the_top": {"coordination": [4.5, 5.8, 5.7, 5.8, 4.5], "bond_A": [1.863, 1.943, 1.944, 1.943, 1.863], "bader_charge_e": [2.24, 2.35, 2.36, 2.35, 2.24]}, "spacings_between_them_A": [2.238, 2.256, 2.256, 2.238], "their_changes_from_the_crystal's_percent": [-1.3, -0.5, -0.5, -1.3], "each_face's_anions_and_any_foreign_ones_inside": {"top": ["2 O on 2 cations at 1.82 Å, -1.04 e", "4 O on 3 cations at 1.96 Å, -1.19 e"], "bottom": ["2 O on 2 cations at 1.82 Å, -1.04 e", "4 O on 3 cations at 1.96 Å, -1.19 e"]}, "cell_A": [[4.885, 0.0, 0.0], [0.0, 5.497, 0.0], [0.0, 0.0, 25.1]], "fractional_positions": {"O": "0.4206 0.0926 0.7212; 0.9205 0.9076 0.7212; 0.0729 0.1275 0.6373; 0.5729 0.8728 0.6373; 0.5760 0.3846 0.6330; 0.0760 0.6157 0.6330; 0.9169 0.3819 0.5486; 0.4169 0.6182 0.5486; 0.4187 0.1195 0.5414; 0.9187 0.8806 0.5414; 0.0819 0.1196 0.4586; 0.5819 0.8807 0.4586; 0.5838 0.3820 0.4514; 0.0837 0.6183 0.4514; 0.4247 0.6156 0.3670; 0.9247 0.3846 0.3670; 0.9278 0.8728 0.3627; 0.4278 0.1274 0.3627; 0.5801 0.9075 0.2788; 0.0801 0.0926 0.2788", "Ti": "0.2078 0.8828 0.6791; 0.7078 0.1174 0.6790; 0.7633 0.6570 0.5899; 0.2633 0.3431 0.5898; 0.2503 0.8328 0.5000; 0.7503 0.1674 0.5000; 0.7374 0.6571 0.4102; 0.2374 0.3432 0.4101; 0.2929 0.8828 0.3210; 0.7929 0.1174 0.3210"}}, "run_times": ["a crystal's r²SCAN+rVV10 relaxation in VASP, with steps from PET-MAD (12 atoms): 394 s on 16 vCPUs (AMD EPYC).", "a search of the faces with the learned potential PET-MAD, 2 runs (30 atoms): 124 to 179 s each on 16 vCPUs (AMD EPYC).", "a film's r²SCAN+rVV10 relaxation in VASP, with steps from PET-MAD (30 atoms): 464 s on 16 vCPUs (Intel Xeon).", "a film's single points in VASP, in r²SCAN+rVV10, r²SCAN, PBEsol and the LDA, with Bader's charges by critic2 (30 atoms): 568 s on 16 vCPUs (AMD EPYC).", "a film's one-shot HSE06 single point in VASP, after one in r²SCAN+rVV10 (30 atoms): 355 s on 16 vCPUs (AMD EPYC).", "a film's HSE06 single point in VASP, after one in r²SCAN+rVV10 (30 atoms): 5,775 s on 32 vCPUs (AMD EPYC).", "a crystal's single points in VASP, in r²SCAN+rVV10, r²SCAN, PBEsol and the LDA, with Bader's charges by critic2, 2 runs (6 to 12 atoms): 170 to 208 s each on 8 vCPUs (AMD EPYC).", "a crystal's one-shot HSE06 single point in VASP, after one in r²SCAN+rVV10, 2 runs (6 to 12 atoms): 259 to 351 s each on 8 vCPUs (AMD EPYC).", "a crystal's HSE06 single point in VASP, after one in r²SCAN+rVV10, 3 runs (6 to 12 atoms): 2,179 to 2,977 s each on 32 vCPUs (AMD EPYC, Intel Xeon).", "a crystal's single points in VASP, in r²SCAN+rVV10, r²SCAN, PBEsol and the LDA, with Bader's charges by critic2 (12 atoms): 270 s on 16 vCPUs (AMD EPYC).", "a crystal's one-shot HSE06 single point in VASP, after one in r²SCAN+rVV10 (12 atoms): 201 s on 16 vCPUs (Intel Xeon).", "a crystal's r²SCAN+rVV10 relaxation in VASP, with steps from PET-MAD (6 atoms): 218 s on 8 vCPUs (AMD EPYC)."]}